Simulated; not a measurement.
{"property": "adsorption energy", "adsorbate": "HNMe2", "adsorbate_name": "dimethylamine", "adsorbate_formula": "C2H7N", "surface": "α-quartz SiO₂(10-10) with 7.6 vicinal silanols per nm²", "series": ["Adsorption of HNMe2 on hydroxylated SiO₂, changing its form and face"], "definition": "The energy of the slab with one adsorbate, less those of the relaxed clean slab and the free adsorbate, so that a negative one means binding. It has no zero-point, thermal or spin–orbit term.", "method": "Plane-wave PAW DFT, with a dipole correction and Gaussian smearing of 0.01 eV, extrapolated to none. r²SCAN+rVV10 relaxed the slabs at a cutoff of 570 eV with the Γ point. rev-vdW-DF2, RPBE-D3, HSE06-D3 and ωB97M-V are self-consistent single points on those structures, at 510 eV (570 for ωB97M-V). D3 is the dftd3 library's, with zero damping for RPBE and Becke–Johnson damping for HSE06. The free adsorbate is in a box, at Γ, relaxed from a conformer that the learned potential OrbMol chose. The DFT code's cutoffs are the middle of a smooth edge, and its single points have its search for lower electronic states. The slab's runs have no spin, and that with the adsorbate was tested for a magnetic state.", "slab": "The slab was cut from the bulk crystal, with six planes of Si. Its lowest layers are held at the bulk's places, and their cut bonds are capped with OH. Its top was annealed with the learned potential PET-MAD-S 1.6, and r²SCAN+rVV10 then chose among several forms. Its cell has 30 Si, 70 O and 20 H, and one adsorbate on one side, which is 0.76 per nm².", "search": "The learned potential PET-MAD with D3 proposed poses from 80 starts and 48 further moves, and a second search proposed other sites for a product. DFT took a few steps in 12 trials, and went on to relax 9. The search was for the whole molecule, and didn't look for its reactions, whose products may lie much lower. Starts were put in contact, so a barrier may lie between the gas and a structure here.", "known_errors": "Against 14 measured energies of small molecules on hydroxylated silica, r²SCAN+rVV10 failed our check. It missed them by 0.51 eV on average (95% of their mean), mostly binding too strongly, and changes between like cases by 0.30 eV (326%). The other methods' errors in the energies were 83% in rev-vdW-DF2, 78% in RPBE-D3, 101% in HSE06-D3 and 93% in ωB97M-V. All but one of those cases set a powder against the best site of a small patch of glass, which has deep hollows and strained Si. They leave out additions across a Si–O bond, by a rule made after the first results. On quartz, the one crystal, r²SCAN+rVV10's error was 5%. In 76 adsorptions of molecules on silicon and, less often, its oxide and nitride, mostly weak ones, the mean differences from our values corrected to CCSD(T) were 8% (0.05 eV) for r²SCAN+rVV10, 10% for rev-vdW-DF2, 12% for ωB97M-V, 15% for RPBE-D3 and 17% for HSE06-D3. In 70 random cases, two searches that were at least as thorough as this one differed by over 0.05 eV in five (by up to 1.2 eV, or about 50%), and in a sixth only one of them found a minimum with the molecule whole. So a lower structure is missed in a few per cent or more. In 25 cases, 1.3 to 2 times the area moved the energy by 0.02 eV on average (1%), and 0.19 at most. In 27 cases on nine crystalline faces, a slab half as thick again moved it by 0.01 eV on average (1%) and 0.08 at most, but on rutile TiO₂(110) the thickness moved it by up to 0.3 eV (12%).", "adsorption_energy_eV": {"r²SCAN+rVV10": -0.87, "rev-vdW-DF2": -0.84, "RPBE-D3": -0.79, "HSE06-D3": -0.85, "ωB97M-V": -0.75}, "agreement": "The 5 functionals agree on the sign. They span 0.12 eV, or 14% of r²SCAN+rVV10's value.", "lower_product_from_another_start": {"about": "So in r²SCAN+rVV10 the whole adsorbate is at best metastable. The barrier to this wasn't calculated and may be high, and other products may lie lower.", "binding": "It has become C2H8N (with H from the slab, with no bond to the surface). Within the slab 1 O–H bond opened.", "energy_from_the_same_zero_eV": {"r²SCAN+rVV10": -1.03, "rev-vdW-DF2": -1.02, "RPBE-D3": -0.93, "HSE06-D3": -1.0, "ωB97M-V": -0.89}}, "log10_of_the_desorption_rate_per_s": {"about": "Only an estimate, which takes the binding energy for the barrier. Its prefactor of 1e16 per second is assumed, and could be off by two or three powers of ten. Each 0.1 eV of error in the energy is about another, and r²SCAN+rVV10 mostly binds too strongly, so the true rate is probably higher, and may lie outside the range. A reaction may come first.", "150 °C": {"r²SCAN+rVV10": 6, "range_over_the_functionals": [6, 7]}, "300 °C": {"r²SCAN+rVV10": 8, "range_over_the_functionals": [8, 9]}}, "in_r²SCAN+rVV10": {"geometry": {"about": "A bond here is a distance within 0.4 Å of the sum of two covalent radii, or 0.3 Å with H.", "binding": "No atom of it is within bonding distance of the surface. It accepts 1 hydrogen bond.", "hydrogen_bonds_ang": [{"surface O–H···N": 1.36}], "height_of_its_lowest_N_over_the_outermost_O_ang": 2.11, "its_most_changed_bonds_free_and_adsorbed_ang": {"C–N": [[1.452, 1.471], [1.452, 1.469]]}, "largest_move_in_the_slab_but_for_H_ang": {"O": 0.33}, "shortest_distance_to_its_periodic_images_ang": 7.77}, "parts_of_the_energy_eV": {"straining_the_slab": 0.8, "straining_the_adsorbate": 0.03, "joining_the_two_in_those_shapes": -1.7}, "rVV10's_term_within_the_whole_eV": -0.2, "bader_charges_e": {"net_on_the_adsorbate's_atoms": 0.17, "at_its_closest_bonds_before_and_after": {"surface H (which had bonds to 1 O)": [0.64, 0.61], "adsorbate N (which had bonds to 2 C and 1 H)": [-1.03, -1.06]}}, "dipole_of_the_free_adsorbate_debye": 0.97, "shift_of_the_vacuum_level_on_adsorption_eV": -1.0, "structure": {"about": "In Å, from the slab's nearest atom, with z along the outward normal.", "cell_ang": [[11.121, 0.0, 0.0], [0.937, 11.766, 0.0], [0.0, 0.0, 30.0]], "adsorbate": ["C -1.01 -0.92 1.80", "N -0.35 0.28 1.28", "C -1.20 1.48 1.36", "H -0.34 -1.77 1.69", "H -1.30 -0.81 2.84", "H -1.90 -1.10 1.19", "H 0.51 0.44 1.80", "H -0.64 2.35 1.01", "H -1.55 1.66 2.38", "H -2.06 1.33 0.71"], "nearest_atoms_of_the_slab": ["H 0.00 0.00 0.00", "H -3.67 0.43 -0.75", "O -3.30 -0.47 -0.66", "O 0.28 -0.37 -1.03", "O -0.31 4.27 -0.66", "H 0.89 -1.81 -0.79", "O -4.14 2.07 -1.00", "O 0.57 2.15 -1.77", "O 1.29 -2.73 -0.69", "Si -0.46 3.37 -2.00", "O -2.14 -2.54 -1.71", "H -0.75 5.15 -0.67", "O -1.93 2.73 -2.25", "Si -3.16 -1.32 -2.02", "H -5.08 2.18 -0.77", "H 1.81 4.44 -0.73", "Si -3.51 3.00 -2.20", "Si 0.78 0.60 -2.21"]}}, "orbital_levels_from_the_vacuum_eV": {"about": "A thin slab's edges differ from a thick crystal's, and may be those of either face. An empty level within 1.2 eV of the vacuum is left out.", "r²SCAN+rVV10": {"clean_slab_over_the_whole_zone": {"highest_filled": -8.49, "lowest_empty": -2.05}, "free_adsorbate": {"highest_filled": -5.28}, "with_the_adsorbate_on_the_mesh": {"highest_filled": -6.72, "shares_of_those_on_the_adsorbate": [0.56]}}, "HSE06": {"clean_slab_over_the_whole_zone": {"highest_filled": -9.4, "lowest_empty": -1.85}, "free_adsorbate": {"highest_filled": -6.07}, "with_the_adsorbate_on_the_mesh": {"highest_filled": -7.48, "shares_of_those_on_the_adsorbate": [0.58]}}}, "runs_below": "They are those on the slab with its adsorbate, and any that ran out of memory. The references' had like inputs, and are left out with their warnings. The first steps were stopped after six on purpose, which the DFT code can call a failure.", "run_times": ["search for poses with the learned potential PET-MAD-S 1.6.0 and D3 (130 atoms): 1,588 s on 16 vCPUs (AMD EPYC).", "r²SCAN+rVV10 first steps from several poses in the DFT code, 4 runs (130 atoms): 124 to 228 s each on 8 vCPUs (AMD EPYC).", "r²SCAN+rVV10 relaxation, 9 runs (130 atoms): 78 to 497 s each on 8 vCPUs (AMD EPYC, Intel Xeon).", "relaxations with a learned potential, and not DFT (130 atoms): 44 s on one shared H100.", "r²SCAN+rVV10 single point, 3 runs (130 atoms): 158 to 246 s each on 8 vCPUs (Intel Xeon).", "rev-vdW-DF2 and RPBE single points, 2 runs (130 atoms): 33 to 88 s each on 8 vCPUs (AMD EPYC, Intel Xeon).", "HSE06 single point, 2 runs (130 atoms): 251 to 419 s each on 8 vCPUs (AMD EPYC, Intel Xeon).", "ωB97M-V single point, 2 runs (130 atoms): 623 to 1,116 s each on 8 vCPUs (AMD EPYC, Intel Xeon)."]}